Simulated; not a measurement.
{"formula": "Y3ZnAl3Si2", "space_group": "P-62m", "property": "relaxed structure and formation energy", "method": {"name": "r²SCAN", "program": "dft", "known_error": "On alloys and other crystals with few anions or none in our tests, it missed measured formation enthalpies by 0.05 eV per atom and volumes by 1.5% on average. Its competing phases and elements may have used any of our builds. Put on one zero, their energies agreed within 0.13 meV per atom in nine of ten, but about one magnetic run in fifty ended in another state."}, "notes": ["A learned potential took the relaxation's first steps, and DFT finished it. No distortion of lower symmetry was looked for, except any that an order of spins or orbitals brings, so the crystal may be unstable against one.", "The hull is built from a list of measured and predicted phases of these elements, in the same method. Most of those were relaxed by a learned potential and then loosely by DFT, which in a few left the potential's cell as it was.", "In our tests the cohesive energies of 22 transition metals missed by 0.4 eV per atom on average, and a compound carries its elements' errors in proportion.", "The states at the Fermi level are averaged over about 0.1 eV.", "The formation energy is relative to hcp Y (ferromagnetic in r²SCAN, unlike the real metal; the moments lower that metal by about 40 meV per Y atom), hcp Zn, fcc Al and diamond Si.", "Our list of phases has no other structure of this formula, so none was compared."], "structure": {"cell": {"a": 6.987, "c": 4.159}, "sites": [["Y", "3f", 0.4037, 0, 0], ["Zn", "1a", 0, 0, 0], ["Al", "3g", 0.7561, 0, 0.5], ["Si", "2d", "1/3", "2/3", 0.5]], "relaxed_in": "r²SCAN", "before_relaxation": {"source": "a calculated one from the Alexandria database", "space_group": "P-62m", "cell": {"a": 7.026, "c": 4.158}, "sites": [["Y", "3f", 0.4023, 0, 0], ["Zn", "1a", 0, 0, 0], ["Al", "3g", 0.7535, 0, 0.5], ["Si", "2d", "1/3", "2/3", 0.5]]}}, "values": {"formation_energy_eV_per_atom": -0.64, "energy_above_hull_meV_per_atom": 18, "cohesive_energy_eV_per_atom": 4.41, "band_gap_eV": 0.0, "states_at_fermi_level_per_eV_per_atom": 0.38, "unenhanced_sommerfeld_coefficient_mJ_per_K2_per_mol_of_atoms": 0.89, "density_g_per_cm3": 4.43, "volume_Å3_per_atom": 19.54, "magnetic_order": "none", "dimensions_of_bonding": 3, "is_polar": false, "nearest_neighbours_Å": {"Zn–Al": 2.69, "Al–Si": 2.7, "Y–Zn": 2.82}, "neighbours": {"Y": "1 Zn at 2.82 Å, 4 Si at 2.97 Å, 6 Al at 3.22 Å and 4 Y at 3.68 Å", "Zn": "6 Al at 2.69 Å and 3 Y at 2.82 Å", "Al": "2 Zn at 2.69 Å, 2 Si at 2.70 Å, 2 Al at 2.95 Å and 6 Y at 3.22 Å", "Si": "3 Al at 2.70 Å and 6 Y at 2.97 Å"}, "lowest_mixture_of_other_formulas": [{"formula": "YAl2", "space_group": "Fd-3m", "share_of_atoms": 0.333, "formation_energy_eV_per_atom": -0.581, "structure_is_from": "the Materials Project"}, {"formula": "YAlSi", "space_group": "Cmcm", "share_of_atoms": 0.333, "formation_energy_eV_per_atom": -0.667, "structure_is_from": "the Materials Project"}, {"formula": "YZnSi", "space_group": "P6_3/mmc", "share_of_atoms": 0.333, "formation_energy_eV_per_atom": -0.727, "structure_is_by_analogy": true}], "energy_above_that_mixture_meV_per_atom": 18}, "notes_on_the_results": {"notes": ["No lower state came from starting with parallel spins."]}, "run_times": {"relaxation_and_ground_state": ["The learned potential PET-MAD, first guess at the structure, which DFT may not use (9 atoms): 13 s on 4 vCPUs (AMD EPYC).", "r²SCAN single point, 5 runs (9 atoms): from 8 s (225 k-points, light settings) to 17 s (96 k-points, spin-polarised) on 4 vCPUs (AMD EPYC), summing to 60 s.", "r²SCAN relaxation (9 atoms, 243 k-points, 5 steps): 17 s on 4 vCPUs (AMD EPYC).", "r²SCAN relaxation (9 atoms, 588 k-points, 3 steps): 8 s on 16 vCPUs (AMD EPYC).", "r²SCAN single point with band energies (9 atoms, 360 k-points, bands at 134 k-points): 7 s on 16 vCPUs (AMD EPYC).", "Together these used 10 vCPU-minutes."]}}